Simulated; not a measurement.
{"formula": "K2HfSb2O6", "space_group": "P-3m1", "property": "spin–orbit splittings at the band edges", "method": {"name": "r²SCAN with spin–orbit coupling", "program": "dft", "known_error": "In our tests on 11 semiconductors with no atom heavier than tellurium, r²SCAN's split-off energies were typically 5% under the measured ones (in Carrier and Wei, arXiv:cond-mat/0403409), while its gaps are usually too narrow, and its spin splittings have had only one test against measurement (Sakano et al., arXiv:1205.3005)."}, "notes": ["The bands, and so the gap, were made self-consistent with spin–orbit coupling, with no atom moved.", "The crystal has an inversion, which with time reversal keeps every level twofold, so no band's spins are split.", "The remaining notes are on the crystal's structure and ground state.", "The gap in r²SCAN+rVV10 is typically 20 to 30% too narrow, by our tests."], "structure": {"cell": {"a": 5.805, "c": 7.006}, "sites": [["K", "2d", "1/3", "2/3", 0.1602], ["Hf", "1a", 0, 0, 0], ["Sb", "2d", "1/3", "2/3", 0.6872], ["O", "6i", 0.1697, 0.8303, 0.8317]], "relaxed_in": "r²SCAN+rVV10", "starting_structure": "a calculated one from the Alexandria database"}, "values": {"r²SCAN_gap_without_the_coupling_eV": 3.28, "r²SCAN_gap_with_the_coupling_eV": 3.27, "valence_top_at": "Γ", "conduction_bottom_at": "K", "valence_spin_splitting_meV": 0, "valence_spin_splitting_coefficient_α_eV_Å": 0, "conduction_spin_splitting_meV": 0, "conduction_spin_splitting_coefficient_α_eV_Å": 0}, "ground_state": {"method": "r²SCAN+rVV10", "program": "dft", "energy_above_hull_meV_per_atom": 46, "magnetic_order": "none"}, "notes_on_the_results": {"notes": ["Without the coupling, neither edge is a threefold level that lies clear of the other bands, so no split-off energy is given.", "The remaining notes are on the crystal's structure and ground state.", "The crystal's relaxation began in space group C2/m with 11 atoms in the primitive cell, and ended within 0.03 Å of the higher symmetry of space group P-3m1."]}, "run_times": {"this_property": ["r²SCAN single point, 2 runs (11 atoms): 6 s (48 k-points) and 31 s (192 k-points) on 4 vCPUs (Intel Xeon).", "r²SCAN single point with band energies (11 atoms, 48 k-points, bands at 91 k-points): 12 s on 16 vCPUs (Intel Xeon).", "r²SCAN single point with band energies (11 atoms, 48 k-points, bands at 16 k-points): 14 s on 4 vCPUs (Intel Xeon).", "r²SCAN+SOC single point with band energies (11 atoms, 48 k-points, with a search for the band edges over many further k-points): 19 s on 16 vCPUs (Intel Xeon).", "Together these used 12 vCPU-minutes."]}}